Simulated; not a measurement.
{"formula": "In6Se7", "space_group": "P2_1/m", "property": "point defect", "of": {"defect": "In vacancy", "site": ["In", "2e", 0.4709, 0.25, 0.7725]}, "method": {"name": "r²SCAN+rVV10 supercell at one k-point, searched from several starting structures in PBEsol, corrected for its size, and set against HSE06's band edges", "program": "VASP 6.6.1, with our DFT code for the band edges and the permittivity, and pydefect 0.10.1 for the correction", "known_error": "This sort of defect wasn't checked systematically, but donors' levels deeper than 0.1 eV were 0.4 eV from measured ones on average, and anion vacancies' 0.6 eV; formation energies were 0.5 eV off for Schottky and Frenkel pairs, nearly all in halides, and a like calculation of neutral oxygen vacancies was 0.8 eV off; those tests had no host whose gap r²SCAN closes."}, "caution": "Some of these results are doubtful; see the notes after them.", "values": {"host_band_gap_eV": 0.31, "stable_charges": [0, -1], "transition_levels": [{"charges": "0/-1", "above_valence_band_eV": 0.0, "below_conduction_band_eV": 0.3, "kind": "shallow acceptor"}], "formation_energy_with_fermi_level_at_valence_band_top_eV": {"0": 0.04, "-1": 0.05}, "formation_energy_with_fermi_level_in_mid_gap_eV": -0.11, "growth_for_these_energies": {"favours_the_defect": "most", "chemical_potentials_from_elements_at_0_K_eV": {"In": -0.56}, "in_equilibrium_with": ["the phases into which the crystal would decompose, in its place", "solid In₂Se₃ (structure by analogy)"]}}, "structure": {"cell": {"a": 9.465, "b": 4.065, "c": 17.705, "beta": 100.79}, "sites": [["In", "2e", 0.0172, 0.25, 0.1048], ["In", "2e", 0.0679, 0.25, 0.6253], ["In", "2e", 0.328, 0.25, 0.967], ["In", "2e", 0.4709, 0.25, 0.7725], ["In", "2e", 0.6471, 0.25, 0.4529], ["In", "2e", 0.8187, 0.25, 0.6873], ["Se", "2e", 0.1218, 0.25, 0.8412], ["Se", "2e", 0.1637, 0.25, 0.4938], ["Se", "2e", 0.2429, 0.25, 0.2262], ["Se", "2e", 0.5307, 0.25, 0.0933], ["Se", "2e", 0.5559, 0.25, 0.5926], ["Se", "2e", 0.7539, 0.25, 0.3192], ["Se", "2e", 0.8303, 0.25, 0.9674]], "relaxed_in": "r²SCAN+rVV10", "starting_structure": "a calculated one from the Materials Project"}, "ground_state": {"method": "r²SCAN+rVV10", "program": "our DFT code", "energy_above_hull_meV_per_atom": 16, "magnetic_order": "none"}, "notes_on_the_results": {"notes": ["Charges from +3 to −1 were calculated, in a supercell of 78 atoms whose images lie 9.5 Å apart. There, at one mean-value k-point, away from Γ, VASP relaxed 13 defect structures with PBEsol, and then, with r²SCAN+rVV10, the best at each charge that the defect held. A relaxation stops, often at its first step in the second functional, once it is predicted to gain under 4 meV more in the first or 8 meV in the second, and that gain is counted. One that runs out of steps may have up to 50 meV left. The size correction (after Kumagai and Oba) uses a static permittivity of 24 to 55 by axis, from our DFT code's perturbation theory with r²SCAN. That functional gives this crystal a direct gap of only 0.06 eV, so the permittivity is a rough one, from a coarse k-mesh that avoids the points of high symmetry. Of three sites it is on the one that is lowest at a charge of +1, by 0.92 and 1.16 eV in PBEsol. Its other charges were started only there, and on another site its levels may differ. Of the six sites that In has, only three were calculated.", "Aligned by the mean electrostatic potential, HSE06's valence-band top lies 0.14 eV below r²SCAN+rVV10's, and its conduction-band bottom 0.14 eV above r²SCAN+rVV10's, whose gap is 0.03 eV with the supercell's settings. Since its bands meet or nearly do, r²SCAN+rVV10's edges needn't be the same states as HSE06's, so whatever rests on them is rough. Unless it is said below, a deep level stays put while those edges move, so its depth changes by that edge's shift.", "The level (0/−1) is shallow: no deeper state of its hole was found by a search that began in PBEsol, and a hydrogen-like model with a calculated band mass of 0.32 free-electron masses binds it by under 0.01 eV.", "At a charge of −1, its 8 nearest Se (at first 3.13 to 3.73 Å away) move by under 0.05 Å on average.", "These energies put the crystal 16 meV per atom above its competing phases of other formulas, which is within the functional's error, so it is taken as level with them, which narrows the chemical potentials' range or fixes them.", "With the Fermi level less than 0.26 eV below the conduction-band bottom its energy is below zero, so it would form until it had pushed the Fermi level back.", "With so narrow a gap in r²SCAN the bands are far from parabolic, so the band mass is rough, and so is a shallow level's depth.", "The remaining notes are on the crystal's structure and ground state.", "The ground state's bands, in r²SCAN+rVV10, touch or overlap only slightly, and that functional can close a real gap."]}, "run_times": {"this_property": ["Our DFT code, r²SCAN single point (26 atoms, 16 k-points): 12 s on 4 vCPUs (AMD EPYC 9R05).", "Our DFT code, r²SCAN single point (26 atoms, 60 k-points): 17 s on 16 vCPUs (AMD EPYC).", "Our DFT code, r²SCAN single point with band energies, 4 runs (26 atoms): from 14 s (36 k-points, bands at 22 k-points) to 46 s (36 k-points, bands at 113 k-points) on 16 vCPUs (AMD EPYC), summing to 98 s.", "Our DFT code, HSE06 single point with band energies, 2 runs (26 atoms, 18 k-points): 5.1 min (bands at 5 k-points) and 6.7 min (bands at 2 k-points) on 32 vCPUs (AMD EPYC).", "Our DFT code, r²SCAN DFPT permittivity and Born charges with their ground state (26 atoms, 18 k-points): 13 min on 16 vCPUs (AMD EPYC).", "Our DFT code, r²SCAN DFPT Γ-point phonons with their ground state (26 atoms, 18 k-points): 97 min on 16 vCPUs (AMD EPYC).", "pydefect, finite-size charge corrections, 12 runs: 2 to 5 s each on 4 vCPUs, summing to 39 s.", "Its runs, timed or not, include those on the perfect crystal, and any on an element, but not those behind its hull of competing phases."]}}